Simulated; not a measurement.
{"property": "capture of carriers at a defect's level", "host": "monoclinic ZrO₂", "formula": "ZrO2", "space_group": "P2_1/c", "defect": "Tc on a site of Zr", "symbol": "Tc_Zr", "level": "(-4/-5)", "series": ["Capture at the levels of Tc_Zr in monoclinic ZrO₂", "Capture at the (-4/-5) level of Tc_Zr in monoclinic ZrO₂, alone and with a neighbouring defect", "Capture at the (-4/-5) level of defects on a site of Zr in monoclinic ZrO₂", "Capture at the (-4/-5) level of Tc on a cation's site, in several hosts"], "method": "Every value is calculated by DFT, and not measured, in our plane-wave PAW DFT code. Each is under its method's name: the screened hybrid HSE06; DD-r²SCAN, which is r²SCAN with a share of 1/ε∞ = 0.206 of unscreened exact exchange; the middle-range hybrid HISS; or plain r²SCAN, whose gap is too narrow. The cell has 144 sites, on r²SCAN's lattice, with one mean-value k-point and smooth cutoffs centred on 510 eV (HSE06 and HISS) and 540 eV (DD-r²SCAN and r²SCAN). Each charge's start came from a search of many sites, shapes and spins in r²SCAN and HSE06. HSE06 relaxed those starts. To find two states that a downhill path joins, one charge's structure is then given the other charge and relaxed. Each method relaxed both states at those spins, and followed each along the line through the minima, with closed shells kept unpolarised. Lower electronic states were searched for at both minima's structures, and not at the other points. The points take a looser SCF tolerance than the default, which moved a test's energy by under 0.2 meV. Where the carrier leaves its orbital on the defect, the difference of the two curves is extended as a straight line. Levels have Kumagai and Oba's correction (Phys. Rev. B 89, 195205), and count from that method's own band edges. The ions beyond the cell are added, as a second vibration that a point charge displaces, to the relaxation energies, Huang–Rhys factors, light, barriers and cross-sections. Cross-sections follow Alkauskas, Yan and Van de Walle (Phys. Rev. B 90, 075202), on each method's anharmonic curves. All take HSE06's electron–phonon coupling with the bands within 26 meV of the edge, uncorrected for the cell's charge, and a point charge's Sommerfeld factor at HSE06's harmonic mean mass. That analysis is by our own code. There is no spin–orbit coupling, dispersion term, vibrational entropy or narrowing of the gap by vibrations.", "lab_check": {"result": "This kind missed most of the marks that were set before it was compared with measurements. Only its levels passed. The figures are HSE06's, mostly for Si, Ge and GaN, and no gate oxide or silicon nitride was checked.", "levels": "Passed in HSE06 and DD-r²SCAN, and missed in the other two. 55 of 57 were found, and missed by 0.13 eV on average (10% of the gap), and by up to 0.67. DD-r²SCAN's missed by 0.13, HISS's by 0.18 and r²SCAN's by 0.28. Differences within a host missed by 0.14 eV, which is 90% of their mean size, though those over 0.2 eV had the right sign in 93% of pairs. The only three in oxides (Ga₂O₃ and ZnO) were all about 0.4 eV too shallow (34 to 71% of their depth). HSE06's gaps of GaN and AlN are 8% too narrow, and the other hybrids' 5 to 16% too wide. Oxides' gaps may be further off.", "relaxation_energies": "Missed. 20 were too large by 0.17 eV on average (53% of the measured mean), as an offset and not a factor, and the other hybrids' were larger still. In GaN about 0.07 eV of that comes from how the measured ones are defined. Changes within a host were good to 28%, and those over 0.1 eV had the right sign in 96% of pairs. Ten phonon energies were 37% too low, largely as they leave out the ions beyond the cell.", "light": "Missed. All 16 energies were too low, by 0.45 eV on average (17%; DD-r²SCAN's missed by 12% and HISS's by 11%) and by up to 1.3 in ZnO, though changes over 0.2 eV within a host all had the right sign. Ten widths in GaN were within 11% on average, but their order was unreliable.", "cross_sections": "Missed badly. 30 of 44 got a value. The 16 that release under three times their relaxation energy were off by a median factor of 10, and by up to 10⁵. The other 14 were off by a median factor of about 6,000, and by up to 10¹⁰ or more, nearly all too low, as were all 7 at attractive centres.", "barriers": "Missed. The cross-sections' own had a value for only 11, which missed by 0.02 eV on average, or as much as their size. Of the 16 classical barriers on the curves, 8 were under 0.1 eV, and the rest were 0.12 to 2.3 eV. So a high barrier or a small cross-section here doesn't show that the real capture is slow."}, "known_error": "A random sample, of 69 levels of 25 defects, was repeated in HSE06 in a cell about twice as large, at one k-point. In gaps over 2 eV the levels moved by 0.3% of the gap on average, the relaxation energies by 1.5% of their mean and the barriers by 5% of theirs. In narrower gaps those were 1.3%, 7% and 27%, the last mostly in a few cases. Cross-sections typically moved under twofold, but at worst by over 10⁵ (in Ge). By the later, fuller set of those repeats, about one in nine distances between the minima, and one in seven Huang–Rhys factors, moved by 10% or more. Searching 26 crossings in all coordinates changed their barriers by about 20% of their mean, and lowered 5 by over 0.1 eV. In a small cell, VASP's HSE06 repeated 172 sums of the two relaxation energies to 0.3% of their mean in the wider gaps, and to 0.5% in the narrower. In one more it ended in another electronic state, and was 55% higher. A barrier that rests on an extended curve is rough. Searching 47 defects again, with three times the random moves, found a state that was over 0.1 eV lower at 5 of their 154 stable charges (3%), all in oxides.", "definitions": "Q is the mass-weighted distance along the straight line from the higher charge's minimum (x = 0) to the lower's (x = 1). A charge's relaxation energy is its energy at the other's structure above its own minimum. Its phonon energy is from the cell's curvature along Q about that minimum, and its Huang–Rhys factor counts the phonons in its relaxation. A barrier on the curves is the least classical energy at which the two states meet, with the carrier at its band's edge. Tunnelling or a crossing off the line can make a real activation energy far lower, and a repulsive centre's field adds to it. Marcus's is (released − λ)²/4λ, for the mean relaxation energy λ, where the two are within twofold. A capture is inverted if it releases more than the final charge's relaxation energy. Light's energies are vertical ones, between the level and that band's edge. They're given where they lie in the gap and both charges keep the carrier on the defect, and don't show that it glows. A width is at half height, for a Gaussian. It takes one vibration along the line for all those in the cell, and so is narrower than they would give wherever soft and stiff ones both take part. A cross-section is for direct capture by many phonons alone, into one final structure, and is the coefficient over √(3kT/m), with the density-of-states mass. It leaves out capture through excited or hydrogen-like states, other vibrations, Auger capture and light, so a real one can be far larger. The carrier is taken to be in its band, though many oxides trap holes by themselves. A host's atom between the sites, with an empty site beside it, has sometimes just swung aside by about 1 Å, with its bonds whole. A small v is a vacancy.", "notes_with_values_in_HSE06_unless_they_name_another_method": ["In this host HSE06 traps a hole with no defect, about 0.18 eV from its band's edge. So a defect binds one only by as much as its level is deeper than that.", "Some of these results are doubtful; see the notes after them."], "band_gap_eV": {"HSE06": 5.29, "DD-r²SCAN": 6.01, "HISS": 6.14, "r²SCAN": 4.15}, "level_above_valence_band_eV": {"HSE06": 4.82, "DD-r²SCAN": 5.31, "HISS": 5.69, "r²SCAN": 3.97}, "distance_between_the_minima_u½Å": {"HSE06": 2.01, "DD-r²SCAN": 1.98, "HISS": 1.93, "r²SCAN": 1.82}, "longest_move_of_an_atom_Å": {"HSE06": 0.14, "DD-r²SCAN": 0.14, "HISS": 0.13, "r²SCAN": 0.13}, "part_of_each_relaxation_energy_from_ions_beyond_the_cell_eV": 0.27, "states": [{"charge": -4, "net_spin_μB": 1, "structure_in_HSE06": "One O lies between the sites, with 3 Zr at 2.04 to 2.37 Å and 4 O at 2.42 to 2.64 Å. One O lies between the sites, with 4 Zr at 2.12 to 2.27 Å and 5 O at 2.45 to 2.72 Å. One Tc lies 0.55 Å from a 7-fold site of Zr, with 4 O at 2.01 to 2.20 Å and 2 Zr at 2.59 to 2.75 Å. A 3-fold site of O is empty, 1.24 Å from the O, 1.24 Å from the O and 4.26 Å from the Tc. A 3-fold site of O is empty, 4.03 Å from the O, 1.79 Å from the O and 1.62 Å from the Tc. The two empty sites are 2.80 Å apart.", "relaxation_energy_eV": {"HSE06": 0.82, "DD-r²SCAN": 0.85, "HISS": 0.9, "r²SCAN": 0.72}, "phonon_energy_meV": {"HSE06": 33, "DD-r²SCAN": 35, "HISS": 37, "r²SCAN": 33}, "Huang_Rhys_factor": {"HSE06": 20.0, "DD-r²SCAN": 20.0, "HISS": 20.0, "r²SCAN": 17.0}}, {"charge": -5, "net_spin_μB": 0, "structure_in_HSE06": "One O lies between the sites, with 3 Zr at 2.05 to 2.34 Å and 4 O at 2.41 to 2.64 Å. One O lies between the sites, with 4 Zr at 2.14 to 2.25 Å and 5 O at 2.43 to 2.71 Å. One Tc lies 0.63 Å from a 7-fold site of Zr, with 4 O at 2.07 to 2.23 Å and 2 Zr at 2.53 to 2.60 Å. A 3-fold site of O is empty, 1.28 Å from the O, 1.19 Å from the O and 4.18 Å from the Tc. A 3-fold site of O is empty, 4.07 Å from the O, 1.83 Å from the O and 1.55 Å from the Tc. The two empty sites are 2.80 Å apart. Of the host's other atoms, these have drawn together: Zr–Zr from 3.94 to 3.27 Å.", "relaxation_energy_eV": {"HSE06": 0.76, "DD-r²SCAN": 0.79, "HISS": 0.85, "r²SCAN": 0.65}, "phonon_energy_meV": {"HSE06": 33, "DD-r²SCAN": 34, "HISS": 37, "r²SCAN": 32}, "Huang_Rhys_factor": {"HSE06": 18.0, "DD-r²SCAN": 18.0, "HISS": 19.0, "r²SCAN": 15.0}}], "electron_capture": {"reaction": "Tc_Zr(-4) + e⁻ → Tc_Zr(-5)", "centre": "repulsive", "energy_released_eV": {"HSE06": 0.47, "DD-r²SCAN": 0.7, "HISS": 0.45, "r²SCAN": 0.18}, "barrier_on_the_curves_eV": {"HSE06": 0.03, "DD-r²SCAN": 0.0, "HISS": 0.05, "r²SCAN": 0.09}, "Marcus's_barrier_eV": {"HSE06": 0.03, "DD-r²SCAN": 0.0, "HISS": 0.05, "r²SCAN": 0.09}, "absorbed_light_that_frees_the_carrier_eV": {"HSE06": 1.28, "DD-r²SCAN": 1.54, "HISS": 1.35, "r²SCAN": 0.9}, "doubts_on_the_cross_section": "A point charge overstates the repulsion of so heavy or weakly screened a carrier.", "direct_multiphonon_cross_section_at_300_K_cm²": {"HSE06": 1.1e-21, "DD-r²SCAN": 2.8e-21, "HISS": 4.4e-22, "r²SCAN": 9.1e-23}, "its_range_among_the_hybrids_in_decades": 0.8, "in_HSE06": {"coupling_eV_per_u½Å": 0.021, "coupling_taken_at": "Tc_Zr(-5)", "Sommerfeld_factor_at_300_K": 4.2e-07, "coefficient_at_300_K_cm³_per_s": 7.2e-15, "cross_section_cm²": {"150 K": 1.3e-23, "450 K": 8.7e-21}, "its_activation_energy_near_300_K_eV": 0.14}}, "hole_capture": {"reaction": "Tc_Zr(-5) + h⁺ → Tc_Zr(-4)", "centre": "attractive", "energy_released_eV": {"HSE06": 4.82, "DD-r²SCAN": 5.31, "HISS": 5.69, "r²SCAN": 3.97}, "barrier_on_the_curves_eV": {"HSE06": "over 2.5", "DD-r²SCAN": "over 2.5", "HISS": "over 2.5", "r²SCAN": "over 2.5"}, "Marcus's_barrier_eV": {"HSE06": "over 2.5", "DD-r²SCAN": "over 2.5", "HISS": "over 2.5", "r²SCAN": "over 2.5"}, "emitted_light_eV": {"HSE06": 4.01, "DD-r²SCAN": 4.47, "HISS": 4.79, "r²SCAN": 3.25}, "its_width_at_0_K_eV": {"HSE06": 0.49, "DD-r²SCAN": 0.5, "HISS": 0.52, "r²SCAN": 0.47}, "doubts_on_the_cross_section": "In HSE06 the capture releases over three times its relaxation energy, where one vibration gives far too little, and other routes usually take over. The coupling along the line is very weak, as it is where symmetry forbids it, so other vibrations, or a band just past the edge, may carry the capture. An attractive centre often captures much faster through its hydrogen-like states.", "direct_multiphonon_cross_section_at_300_K_cm²": {"HSE06": "under 1e-24", "DD-r²SCAN": "under 1e-24", "HISS": "under 1e-24", "r²SCAN": "under 1e-24"}, "in_HSE06": {"coupling_eV_per_u½Å": 0.0003, "coupling_taken_at": "Tc_Zr(-4)", "Sommerfeld_factor_at_300_K": 65.0}}, "agreement_between_methods": {"the_level_lies": {"in the gap's upper half": "HSE06, DD-r²SCAN, HISS and r²SCAN"}, "the_lower_barrier_on_the_curves_is": {"the electron's": "HSE06, DD-r²SCAN, HISS and r²SCAN"}, "the_electron's_capture_is": {"not inverted": "HSE06, DD-r²SCAN, HISS and r²SCAN"}, "the_hole's_capture_is": {"inverted": "HSE06, DD-r²SCAN, HISS and r²SCAN"}, "range_of_λ_among_the_hybrids_as_percent_of_its_mean": 11}, "atoms_in_HSE06": {"orbital_that_takes_the_carrier": "By Löwdin's projections at x = 0.5 and one k-point, which can make like atoms differ, it has 71% on Tc1 (mostly d) and 5% on Zr3 (mostly d), and 2% on the half of the atoms that is furthest from the defect.", "bonds_and_near_distances_that_change_most_Å_from_-4_to_-5": ["Zr3–O9 2.534 → 2.727", "Zr3–Tc1 2.755 → 2.597", "O10–Zr3 2.437 → 2.591", "Zr6–O5 2.197 → 2.128", "O3–Tc1 2.013 → 2.073", "Zr2–Tc1 2.587 → 2.529"], "columns": "atom | place at x = 0, in Å from the defect's middle | move to x = 1, in Å | moments at x = 0 and 1, in μB | Bader charges likewise", "nearest_atoms": ["Tc1 | 0.26 0.85 2.75 | 0.02 -0.04 -0.07 | 0.96 0.00 | 0.68 0.39", "O1 | 0.44 -0.97 -2.38 | 0.00 0.00 -0.04 | 0.00 0.00 | -1.31 -1.32", "O2 | -0.40 0.28 -0.45 | 0.02 -0.03 -0.03 | -0.01 0.00 | -1.37 -1.37", "Zr1 | -1.37 -1.42 -1.56 | 0.01 0.01 -0.01 | 0.00 0.00 | 2.70 2.70", "Zr2 | 0.73 -0.90 0.91 | 0.02 -0.03 -0.01 | -0.08 0.00 | 2.33 2.24", "Zr3 | -1.82 1.29 1.00 | 0.12 -0.06 0.05 | -0.03 0.00 | 2.48 2.35", "Zr4 | 1.11 0.94 -1.99 | 0.00 -0.01 -0.01 | 0.00 0.00 | 2.70 2.70", "O3 | -1.34 2.05 2.90 | -0.02 -0.02 0.06 | 0.04 0.00 | -1.27 -1.28", "O4 | -0.76 -0.53 3.95 | -0.01 0.00 0.03 | 0.03 0.00 | -1.30 -1.30", "O5 | 2.12 -0.10 2.35 | 0.09 -0.03 -0.05 | 0.02 0.00 | -1.35 -1.35", "O6 | 1.45 2.56 2.05 | 0.00 0.03 0.00 | 0.01 0.00 | -1.36 -1.36", "Zr5 | 1.55 -1.11 -4.47 | -0.01 0.00 0.00 | 0.00 0.00 | 2.71 2.71", "O7 | 0.62 0.67 -4.14 | 0.01 0.01 -0.02 | 0.00 0.00 | -1.32 -1.32", "O8 | 2.30 -0.08 -0.32 | 0.02 0.00 -0.04 | 0.00 0.00 | -1.40 -1.41", "Zr6 | 3.00 1.44 1.06 | -0.04 -0.01 0.01 | 0.00 0.00 | 2.69 2.66", "O9 | -3.24 2.54 -0.68 | -0.04 0.04 -0.03 | 0.00 0.00 | -1.39 -1.38", "O10 | -3.65 2.55 2.00 | -0.04 0.02 0.03 | 0.00 0.00 | -1.40 -1.40"]}, "curves_in_HSE06": {"columns": "x | Q in u½Å | the cell's energy in eV above its own minimum, of Tc_Zr(-4) | of Tc_Zr(-5). Brackets mark a point that the curve leaves out, as one charge's electrons are changing their state there or before it, and a dash one that wasn't obtained.", "points": ["-2.25 | -4.51 | (2.508) | –", "-1.64 | -3.29 | 1.396 | (2.944)", "-1.07 | -2.14 | 0.596 | 1.938", "-0.51 | -1.02 | 0.137 | 1.081", "0.00 | 0.00 | 0.000 | 0.490", "0.25 | 0.50 | 0.034 | 0.280", "0.50 | 1.00 | 0.135 | 0.126", "0.75 | 1.51 | 0.306 | 0.032", "1.00 | 2.01 | 0.546 | 0.000", "1.53 | 3.07 | 1.291 | 0.146", "2.06 | 4.15 | 2.378 | 0.608", "2.60 | 5.22 | 3.806 | 1.407", "3.16 | 6.34 | 5.630 | 2.604"]}, "host_crystal": {"primitive_cell_Å": ["5.1534 0.0000 -0.0098", "0.0000 5.2249 0.0000", "-0.8617 0.0000 5.2606"], "supercell_matrix": [[-1, -2, -1], [1, -2, 1], [-2, 1, 1]], "nearest_image_Å": 12.5, "means_over_directions_in_r²SCAN": {"optical_permittivity": 4.86, "static_permittivity": 20.1, "mean_longitudinal_optical_phonon_meV": 87}, "masses_of_one_band_and_valley_in_HSE06": {"electron": {"density_of_states": 3.1, "harmonic_mean": 1.4}, "hole": {"density_of_states": 3.3, "harmonic_mean": 2.6}}}, "notes_on_the_results": {"notes_with_values_in_HSE06_unless_they_name_another_method": ["Tc_Zr(-4) is never the lowest charge (a negative U), by at least 0.16 eV: -2 and -5 are equal at 4.98 eV from the valence band's edge."]}, "run_times": ["HSE06 relaxation and search for lower electronic states in our DFT code, 3 runs (144 atoms): 27 to 32 s each on one H100.", "HSE06 in our DFT code: both charges' relaxations, the points of both curves, and the searches for lower electronic states (144 atoms): 232 s on one H100.", "HSE06 relaxation of the perfect supercell, and band edges in the primitive cell, in our DFT code (144 atoms): 16 s on one H200.", "HSE06 electron–phonon couplings with the band edges in our DFT code (144 atoms): 138 s on one H100.", "DD-r²SCAN in our DFT code: both charges' relaxations, the points of both curves, and the searches for lower electronic states (144 atoms): 271 s on one H100.", "DD-r²SCAN relaxation of the perfect supercell, and band edges in the primitive cell, in our DFT code (144 atoms): 24 s on one H200.", "HISS in our DFT code: both charges' relaxations, the points of both curves, and the searches for lower electronic states (144 atoms): 277 s on one H100.", "HISS relaxation of the perfect supercell, and band edges in the primitive cell, in our DFT code (144 atoms): 33 s on one H200.", "r²SCAN in our DFT code: both charges' relaxations, the points of both curves, and the searches for lower electronic states (144 atoms): 996 s on 32 vCPUs (AMD EPYC 9755).", "r²SCAN relaxation of the perfect supercell, and band edges in the primitive cell, in our DFT code (144 atoms): 12 s on 32 vCPUs (AMD EPYC)."]}